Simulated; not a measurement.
{"formula": "ZrCuGeAs", "space_group": "P4/nmm", "property": "Seebeck coefficient against doping and temperature", "of": {"carriers": "holes"}, "method": {"name": "Boltzmann equation at a constant relaxation time, on r²SCAN's bands with spin–orbit coupling", "program": "The DFT code and BoltzTraP2 26.3.1", "known_error": "In our tests on six undoped semimetals at 300 K, it had the wrong sign in four, and missed the measured coefficients by 9 to 177 μV/K. In later tests with the DFT code on ScAs and WSi₂, whose bands overlap by over 1 eV, it had the right signs, and missed their small coefficients by up to 7 μV/K. Our only test on a doped crystal whose bands overlap by over 0.1 eV in r²SCAN was Cu₃SbSe₄, which is really a semiconductor, and there it missed measured coefficients by up to 340 μV/K. Our checks add no k-points between the lines that a note describes, so a value can occasionally be off by several times what they show, above all where many bands cross near an edge, as in a supercell."}, "notes": ["Each mass is that of one parabolic band with as many holes and the same conductivity or Seebeck coefficient. Those are of the holes alone, and count the undoped crystal's own among them.", "The values without an axis are for grains of all orientations side by side.", "While one sign of carrier conducts, the coefficient depends on how the relaxation time changes with energy, and not on its length. The second set of values has scattering in proportion to the density of states, which in doped crystals missed measurements by more, nearly always falling short, and sometimes had the wrong sign. Among undoped semimetals it had the measured sign in CoSi, NbP, NbAs, TaAs and ScAs, but on r²SCAN's bands not in Fe₂VAl.", "Doping only moves the Fermi level in the static crystal's bands, which is crude at 10²¹ per cm³. Phonon drag and polarons are left out, and whether the crystal can be so doped or so heated isn't calculated."], "caution": "Some of these results are doubtful; see the notes after them.", "structure": {"origin_choice": 2, "cell": {"a": 3.711, "c": 9.67}, "sites": [["Zr", "2c", 0.25, 0.25, 0.2733], ["Cu", "2a", 0.75, 0.25, 0], ["Ge", "2b", 0.75, 0.25, 0.5], ["As", "2c", 0.25, 0.25, 0.8263]], "relaxed_in": "r²SCAN", "starting_structure": "a calculated one from the Materials Project"}, "values": {"net_doping_per_cm3": [1e+18, 1e+19, 1e+20, 1e+21], "seebeck_coefficient_microvolt_per_K": {"300 K": [-9, -9, -9, -4], "600 K": [-16, -16, -16, 3], "900 K": [-16, -16, -15, 9]}, "seebeck_coefficient_with_scattering_by_density_of_states_microvolt_per_K": {"300 K": [3, 3, 2, 2], "600 K": [6, 6, 5, 1], "900 K": [9, 9, 8, 2]}, "seebeck_coefficient_by_axis_microvolt_per_K": {"a": {"300 K": [-9, -9, -10, -6], "600 K": [-17, -17, -17, 1], "900 K": [-17, -17, -16, 7]}, "c": {"300 K": [-4, -4, -3, 4], "600 K": [-8, -8, -6, 14], "900 K": [-10, -10, -7, 20]}}, "conductivity_over_relaxation_time_1e18_per_ohm_m_s": {"300 K": [190, 190, 190, 150], "600 K": [190, 190, 180, 160], "900 K": [190, 190, 190, 180]}, "conductivity_over_relaxation_time_by_axis_1e18_per_ohm_m_s": {"a": {"300 K": [260, 250, 250, 190], "600 K": [250, 250, 250, 210], "900 K": [250, 250, 250, 230]}, "c": {"300 K": [62, 62, 61, 61], "600 K": [63, 63, 63, 64], "900 K": [66, 66, 66, 68]}}, "undoped_seebeck_coefficient_microvolt_per_K": {"300 K": -8, "600 K": -16, "900 K": -16}, "undoped_seebeck_coefficient_with_scattering_by_density_of_states_microvolt_per_K": {"300 K": 3, "600 K": 6, "900 K": 9}, "undoped_seebeck_coefficient_by_axis_microvolt_per_K": {"a": {"300 K": -9, "600 K": -17, "900 K": -17}, "c": {"300 K": -4, "600 K": -8, "900 K": -10}}, "undoped_conductivity_over_relaxation_time_1e18_per_ohm_m_s": {"300 K": 190, "600 K": 190, "900 K": 190}, "undoped_conductivity_over_relaxation_time_by_axis_1e18_per_ohm_m_s": {"a": {"300 K": 260, "600 K": 250, "900 K": 250}, "c": {"300 K": 62, "600 K": 63, "900 K": 66}}, "undoped_carriers_of_each_sign_per_cm3": {"300 K": 4.6e+20, "600 K": 5.2e+20, "900 K": 6.1e+20}, "fermi_level_below_the_valence_band_top_eV": {"300 K": [0.34, 0.34, 0.36, 0.49], "600 K": [0.35, 0.35, 0.36, 0.49], "900 K": [0.36, 0.36, 0.37, 0.49]}, "conductivity_mass_in_electron_masses": {"300 K": [0.15, 0.15, 0.16, 0.23], "600 K": [0.17, 0.17, 0.17, 0.23], "900 K": [0.19, 0.19, 0.2, 0.24]}, "seebeck_mass_in_electron_masses": {"300 K": [0.54, 0.54, 0.54, 0.64], "600 K": [0.57, 0.57, 0.58, 0.76], "900 K": [0.65, 0.65, 0.66, 0.81]}, "highest_power_factor_over_relaxation_time_1e10_W_per_m_K2_s": {"600 K": null, "900 K": 1.3}, "doping_at_that_power_factor_per_cm3": {"600 K": null, "900 K": 1e+21}, "seebeck_coefficient_at_that_power_factor_microvolt_per_K": {"600 K": null, "900 K": 9}, "overlap_of_these_bands_eV": 0.55}, "ground_state": {"method": "r²SCAN", "program": "dft", "energy_above_hull_meV_per_atom": 2, "magnetic_order": "none"}, "notes_on_the_results": {"notes": ["The undoped crystal's own electrons and holes change the coefficient by 10 μV/K or more up to 10²¹ per cm³ at 300 K, up to 10²¹ at 600 K and up to 10²¹ at 900 K, and the second set's often at heavier doping and lower temperature too. Those values, of which some even have their sign reversed, hang on the overlap, and on giving electrons and holes the same relaxation time. r²SCAN can close a real gap.", "The bands have an overlap of 0.55 eV, against an overlap of 0.50 eV without spin–orbit coupling. A narrow gap or an overlap can change much with the method, and these results with it.", "Within 0.3 eV of their top, the valence bands have maxima at a point near k = (0.17, 0.16, 0.5) (4 valleys) and at a point near k = (0.19, 0.19, 0.06) (4 valleys, 0.19 eV lower). Here k is in the reciprocal axes of the conventional cell. Valleys with a barrier of under 15 meV between them count as one. Where two bands cross, the interpolation can make the crossing look like a valley.", "The sums count the calculated bands' states within 1.2 eV of the band edges, with BoltzTraP2's limit on the Fermi function's argument (fd._FD_XMAX) set to 60. For the second set, our script finds the mean squared velocity at each energy in bins of 0.005 meV, on up to eight randomly shifted k-meshes.", "BoltzTraP2 interpolated the bands from 1,712 k-points that symmetry leaves distinct, and misses further points near the edges by about 7 meV. The crystal's lattice planes lie up to 9.7 Å apart, so each k-point near a band edge was put on a line of 12 across the zone, at right angles to those planes. As a check, the sums were repeated with lines of half as many, and with a Fourier series that is smoother from one line to the next, and on a coarser mesh of the interpolated bands, each time with other random shifts. That changes the given tables of Seebeck coefficients and conductivities by 2% or less, with a coefficient's size taken as at least 86 μV/K and at most 500. Any that it changes by over 5%, or doesn't give, is null, as is an axis's coefficient wherever its conductivity is. So is any mass or power factor that rests on one, or itself changes by over 10%, or whose best doping isn't settled.", "If the real crystal has a gap, even HSE06 may leave it too narrow or closed, since the structure was relaxed without one, which can move the bonds that set it.", "The undoped values hang on the overlap, and the coefficient above all on the assumption that electrons and holes have the same relaxation time. At 300, 600 and 900 K the two sets disagree even in its sign, so the bands alone don't settle it.", "The highest power factor is sought among the dopings of 10¹⁷ to 10²¹ per cm³ that give the coefficient the carriers' own sign, and leave the Fermi level within 0.5 eV of the overlap. At 900 K it is still rising at one of those limits. At 300 K there is no such doping. At 900 K its coefficient is under 100 μV/K in size, so the carriers' own conduction of heat would leave a poor thermoelectric."]}, "run_times": {"this_property": ["r²SCAN+SOC single point with band energies, 4 runs (8 atoms, 384 k-points): from 15 s (bands at 40 k-points) to 46 s (bands at 256 k-points) on 16 vCPUs (AMD EPYC), summing to 2.0 min.", "r²SCAN+SOC single point with band energies, 5 runs (8 atoms, 384 k-points): from 89 s (bands at 206 k-points) to 2.7 min (bands at 205 k-points) on 4 vCPUs (Intel Xeon), summing to 11 min.", "BoltzTraP2, band interpolation and Boltzmann transport, 4 runs (8 atoms, 7 bands): from 34 s to 72 s (both of those: 1,712 irreducible k-points) on 4 vCPUs (AMD EPYC), summing to 3.8 min.", "BoltzTraP2, band interpolation and search for valleys (8 atoms, 7 bands, 690 irreducible k-points): 22 s on 4 vCPUs (AMD EPYC).", "Together these used 91 vCPU-minutes."]}}